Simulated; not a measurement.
{"formula": "Hf2TiAlC", "space_group": "P4/mmm", "property": "Bader charges", "method": {"name": "r²SCAN, with Bader's analysis of the density", "program": "our DFT code", "known_error": "In our tests on over 100 crystals, our DFT code's and VASP's mean charges of an element differed by 0.01 e in the median, and by about 0.3 e at most, in perchlorates, where our DFT code's match a calculation with all the electrons."}, "notes": ["A Bader charge is not an oxidation state: in a salt it's usually smaller, and in an alloy it also counts how the atoms share the space.", "Our own script averages the atoms' charges, and gives any maximum of the density on a bond between two like atoms of a non-metal or metalloid to those atoms.", "Electrons between the atoms, as in an electride, count as an atom's unless the density has a maximum there.", "The values leave out spin–orbit coupling."], "caution": "The crystal's structure or ground state is in some doubt; see the notes after the results.", "structure": {"cell": {"a": 4.466, "c": 4.154}, "sites": [["Hf", "2e", 0, 0.5, 0.5], ["Ti", "1a", 0, 0, 0], ["Al", "1c", 0.5, 0.5, 0], ["C", "1b", 0, 0, 0.5]], "relaxed_in": "r²SCAN", "starting_structure": "a calculated one from the Alexandria database"}, "values": {"mean_charges_e": {"Hf": 1.25, "Ti": 1.2, "Al": -1.27, "C": -2.44}, "mean_basin_volumes_Å3": {"Hf": 16.0, "Ti": 11.8, "Al": 24.9, "C": 14.1}}, "ground_state": {"method": "r²SCAN", "program": "our DFT code", "energy_above_hull_meV_per_atom": 87, "magnetic_order": "antiferromagnetic"}, "notes_on_the_results": {"notes": ["The remaining notes are on the crystal's structure and ground state.", "DFT often gives a metal weak moments that the real one lacks, so this one's may not be real."]}, "run_times": {"this_property": ["Our DFT code, r²SCAN single point with Bader charges (10 atoms, 512 k-points, spin-polarised): 36 s on 4 vCPUs (AMD EPYC)."]}}